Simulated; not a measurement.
{"formula": "U3O6S2", "space_group": "Amm2", "property": "relaxed structure and formation energy", "method": {"name": "r²SCAN+U (U = 1 eV on uranium)", "program": "dft", "known_error": "On oxides and halides of Ce and uranium in our tests, it missed measured formation enthalpies by 0.04 eV per atom on average."}, "notes": ["A learned potential took the relaxation's first steps, and DFT finished it. No distortion of lower symmetry was looked for, except any that an order of spins or orbitals brings, so the crystal may be unstable against one.", "The values with spin–orbit coupling rest on a further run, with no atom moved and the spins started along c. All the others leave it out.", "The hull is built from a list of measured and predicted phases of these elements, in the same method. Most of those were relaxed by a learned potential and then loosely by DFT, which in a few left the potential's cell as it was.", "The energies of the metals with a U, and of O₂, F₂ and Cl₂, each have a shift that is fitted to measured formation enthalpies.", "A label such as U1 counts that element's sites, in the structure's order.", "Our list of phases has no other structure of this formula, so none was compared.", "The moments on uranium are the spins alone, without the orbital moment, which opposes the spin and is usually as large or larger. The real moments on uranium, and their order, may be quite different, or they may vanish.", "Uranium has no stable isotope, so this crystal is radioactive.", "Its gap is called direct or indirect in the zone of the magnetic cell, which is twice as large as the crystal's primitive cell and folds its bands.", "Its two gaps alone don't show whether spin–orbit coupling has inverted the bands.", "The formation energy isn't corrected for spin–orbit coupling.", "In our tests on UO₂, CeO₂ and CeF₃, the gap in r²SCAN+U was about 1 to 3 eV too narrow (against the measured gaps in Chen and Kaltsoyannis, J. Phys. Chem. C 126, 11426, 2022; Lukens et al., Chemical Science, 2023; and Itoh et al., Journal of Luminescence, 2009).", "With spin–orbit coupling a gap in r²SCAN+U is usually too narrow, unless the bands are inverted, so it needn't be nearer the real one than the gap without.", "r²SCAN+U can choose the wrong magnetic order, or give one to a crystal that really has none."], "caution": "Some of these results are doubtful; see the notes after them.", "structure": {"cell": {"a": 4.122, "b": 12.303, "c": 7.616}, "sites": [["U", "2a", 0, 0, 0], ["U", "4d", 0, 0.1838, 0.3636], ["O", "2a", 0, 0, 0.291], ["O", "2b", 0.5, 0, 1.0027], ["O", "4d", 0, 0.1657, 0.0753], ["O", "4e", 0.5, 0.1829, 0.3643], ["S", "4d", 0, 0.1184, 0.705]], "relaxed_in": "r²SCAN+U (U = 1 eV on uranium)", "before_relaxation": {"source": "a calculated one, made by putting other elements into a structure from the Materials Project or the Crystallography Open Database and relaxing it with the learned potential PET-OMat", "space_group": "Amm2", "cell": {"a": 4.144, "b": 12.343, "c": 7.542}, "sites": [["U", "2a", 0, 0, 0], ["U", "4d", 0, 0.1887, 0.3619], ["O", "2a", 0, 0, 0.2866], ["O", "2b", 0.5, 0, 0.9968], ["O", "4d", 0, 0.1695, 0.0696], ["O", "4e", 0.5, 0.188, 0.3636], ["S", "4d", 0, 0.1165, 0.6953]]}}, "values": {"formation_energy_eV_per_atom": -2.819, "energy_above_hull_meV_per_atom": 206, "band_gap_eV": 0.77, "gap_is_direct": true, "least_direct_gap_eV": 0.77, "density_g_per_cm3": 7.52, "volume_Å3_per_atom": 17.55, "magnetic_order": "antiferromagnetic", "kind_of_order_is_decided_in_this_method": true, "net_moment_μB_per_formula_unit": 0.0, "band_gap_with_spin_orbit_eV": 0.45, "dimensions_of_bonding": 3, "is_polar": true, "nearest_neighbours_Å": {"U–O": 2.06, "U–S": 2.68}, "neighbours": {"U1": "5 O (2 at 2.06, 2 at 2.12 and 1 at 2.22 Å) and 2 S at 2.68 Å [UO₅S₂ pentagonal bipyramid]", "U2": "5 O at 2.06 to 2.46 Å and 2 S at 2.72 Å [UO₅S₂ pentagonal bipyramid]", "O1": "3 U (1 at 2.22 and 2 at 2.33 Å)", "O2 and O4": "2 U at 2.06 Å (179° apart)", "O3": "3 U (1 at 2.12, 1 at 2.21 and 1 at 2.46 Å)", "S": "3 U (1 at 2.68 and 2 at 2.72 Å)"}, "shortest_distances_of_other_pairs_Å": {"U–U": 3.58}, "lowest_mixture_of_other_formulas": [{"formula": "UO2", "space_group": "Cmce", "share_of_atoms": 0.818, "formation_energy_eV_per_atom": -3.696, "structure_is_from": "our own calculations"}, {"formula": "S", "share_of_atoms": 0.182}], "energy_above_that_mixture_meV_per_atom": 206}, "notes_on_the_results": {"notes": ["Through its 5 O and 2 S, each U shares edges with 4 U, and corners with 4 U.", "The formation energy is relative to uranium's fitted energy, O₂'s fitted energy and orthorhombic S₈.", "Occupations of the f shells' natural orbitals, out of 1 for each spin, with U = 1 eV on uranium: U1, 0.27, 0.24, 0.22, 0.18, 0.15, 0.13, 0.09 in both spins; U2, majority 0.99, 0.29, 0.20, 0.16, 0.11, 0.10, 0.05 and minority 0.20, 0.13 × 2, 0.11, 0.08, 0.05, 0.02. These 5f orbitals are found without spin–orbit coupling, which would mix them, so the real states are combinations of them.", "The electrons with a U may settle in several states, and this is the lowest that a search found in this cell."]}, "run_times": {"relaxation_and_ground_state": ["The learned potential PET-OMat, first guess at the structure, which DFT may not use (11 atoms): 13 s on 4 vCPUs (AMD EPYC).", "r²SCAN+U single point, 15 runs: from 36 s (11 atoms, 60 k-points, light settings) to 6.8 min (11 atoms, 180 k-points, spin-polarised) on 4 vCPUs (Intel Xeon), summing to 42 min.", "r²SCAN+U single point, 2 runs (spin-polarised): 57 s (11 atoms, 256 k-points) and 3.0 min (22 atoms, 90 k-points) on 16 vCPUs (Intel Xeon).", "r²SCAN+U search for the lowest filling of the orbitals, 2 runs (spin-polarised, light settings): 3.6 min (22 atoms, 8 k-points) and 5.2 min (11 atoms, 12 k-points) on 4 vCPUs (Intel Xeon).", "r²SCAN+U relaxation (11 atoms, 96 k-points, spin-polarised, 12 steps): 6.1 min on 16 vCPUs (Intel Xeon).", "r²SCAN+U single point with band energies, 3 runs (22 atoms, spin-polarised): from 40 s (36 k-points, bands at 10 k-points) to 2.5 min (90 k-points, bands at 76 k-points) on 16 vCPUs (Intel Xeon), summing to 4.2 min.", "r²SCAN+U+SOC single point with band energies, 2 runs (22 atoms, 36 k-points): 5.8 min (bands at 10 k-points) and 32 min (with a search for the band edges over many further k-points) on 16 vCPUs (Intel Xeon).", "Together these used 17 vCPU-hours."]}}